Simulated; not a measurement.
{"formula": "RbY(TeO3)2", "space_group": "Pnma", "property": "Bader charges", "method": {"name": "r²SCAN, with Bader's analysis of the density", "program": "our DFT code", "known_error": "In our tests on over 100 crystals, our DFT code's and VASP's mean charges of an element differed by 0.01 e in the median, and by about 0.3 e at most, in perchlorates, where our DFT code's match a calculation with all the electrons."}, "notes": ["A Bader charge is not an oxidation state: in a salt it's usually smaller, and in an alloy it also counts how the atoms share the space.", "Our own script averages the atoms' charges, and gives any maximum of the density on a bond between two like atoms of a non-metal or metalloid to those atoms.", "The values leave out spin–orbit coupling.", "The remaining notes are on the crystal's structure and ground state.", "The gap in r²SCAN is typically 20 to 30% too narrow, by our tests."], "structure": {"cell": {"a": 13.821, "b": 6.062, "c": 8.679}, "sites": [["Rb", "4c", 0.1338, 0.25, 0.0045], ["Y", "4c", 0.4073, 0.25, 0.7875], ["Te", "4c", 0.1954, 0.25, 0.506], ["Te", "4c", 0.4232, 0.25, 0.2165], ["O", "4c", 0.3273, 0.25, 0.5571], ["O", "4c", 0.4778, 0.25, 0.0203], ["O", "8d", 0.0081, 0.5143, 0.8003], ["O", "8d", 0.1985, 0.0131, 0.3691]], "relaxed_in": "r²SCAN", "starting_structure": "a measured one from the Crystallography Open Database"}, "values": {"mean_charges_e": {"Rb": 0.87, "Y": 2.32, "Te": 2.28, "O": -1.29}, "mean_basin_volumes_Å3": {"Rb": 25.2, "Y": 12.6, "Te": 21.3, "O": 16.9}}, "ground_state": {"method": "r²SCAN", "program": "our DFT code", "energy_above_hull_meV_per_atom": 0, "magnetic_order": "none"}, "run_times": {"this_property": ["Our DFT code, r²SCAN single point with Bader charges (40 atoms, 60 k-points): 26 s on 16 vCPUs (AMD EPYC)."]}}